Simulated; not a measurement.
{"formula": "K3Tb3HfS8", "space_group": "R-3m", "property": "effective masses", "method": {"name": "r²SCAN+rVV10 without spin–orbit coupling or phonons, as the bare bands' conductivity masses, averaged over each edge's carriers at 300 K", "program": "Our DFT code and BoltzTraP2 26.3.1", "known_error": "We have no test with 4f electrons in the core, and in our tests against HSE06 with spin–orbit coupling, r²SCAN's mean masses were 8% off for the electrons of 12 semiconductors and 13% off for the holes of nine, which were mostly too light."}, "notes": ["A carrier's mass is the harmonic mean over directions.", "The distance to the next band is the least at one k-point, among the states within 0.1 eV of the edge.", "Real 4f levels, which are left out, can lie within the gap, and then take the place of a band edge.", "Spin–orbit coupling splits a degenerate valence top, and can make the holes' density-of-states mass lighter.", "The remaining notes are on the crystal's structure and ground state.", "Tb is calculated as trivalent, with its 4f electrons held in the core, so their moment and levels are left out. Its PAW file is pslibrary's, regenerated with an added f projector that was set by agreement with VASP.", "The gap in r²SCAN+rVV10 is usually too narrow, but the 4f levels that are left out, above all Pr's and Tb's, can really lie inside a wide gap, and make the real one narrower still.", "The ground state's values with spin–orbit coupling are our DFT code's without it, plus the changes that VASP finds in r²SCAN, since our DFT code can't add it with our PAW files that hold 4f electrons in the core."], "structure": {"cell": {"a": 7.89, "c": 22.151}, "sites": [["K", "9d", 0.5, 0, 0.5], ["Tb", "9e", 0.5, 0, 0], ["Hf", "3a", 0, 0, 0], ["S", "6c", 0, 0, 0.2651], ["S", "18h", 0.1568, 0.8432, 0.065]], "relaxed_in": "r²SCAN+rVV10", "starting_structure": "a calculated one from the Alexandria database"}, "values": {"electron_mass_mₑ": 0.63, "electron_masses_by_direction_mₑ": {"in the ab plane": 0.49, "along c": 1.5}, "electron_density_of_states_mass_mₑ": 0.67, "effective_density_of_conduction_states_at_300_K_per_cm3": 1.4e+19, "conduction_bottom_at": "Γ", "distance_to_the_next_conduction_band_eV": 0.25, "hole_mass_mₑ": 0.85, "hole_masses_by_direction_mₑ": {"in the ab plane": 0.59, "along c": 8.2}, "hole_density_of_states_mass_mₑ": 1.9, "effective_density_of_valence_states_at_300_K_per_cm3": 6.7e+19, "valence_top_at": "Γ", "distance_to_the_next_valence_band_eV": 0.0}, "ground_state": {"method": "r²SCAN+rVV10", "program": "our DFT code", "energy_above_hull_meV_per_atom": 5, "magnetic_order_without_4f_moments": "none"}, "notes_on_the_results": {"notes": ["Two bands meet at the valence top, to within 5 meV."]}, "run_times": {"this_property": ["Our DFT code, r²SCAN+rVV10 single point with band energies, 6 runs (15 atoms, 25 k-points): from 6 s (bands at 32 k-points) to 48 s (bands at 320 k-points) on 16 vCPUs, summing to 2.4 min.", "BoltzTraP2, band interpolation and Boltzmann transport (15 atoms, 6 bands, 237 irreducible k-points): 9 s on 4 vCPUs (AMD EPYC).", "Together these used 39 vCPU-minutes."]}}